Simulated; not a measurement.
{"series": "Permittivity and gap: Ruddlesden–Popper A₄Zr₃O₁₀, as a (001) film at 0% biaxial strain", "what_changes": "A", "about": "These values are gathered from the members' own records, and the series may have further members that aren't given here. A pair of members is compared in the methods that have both. The methods disagree on it if two put it in opposite orders, each by more than any stated margin, and it's otherwise too close to tell if one is within that margin. Signs are counted likewise. A percentage is null where the mean size is within the margin. Agreement between methods doesn't show that they're right.", "quantities": [{"quantity": "1000 over the static permittivity normal to the film", "methods_and_checks": ["DFT in VASP at 0 K, in small ordered cells, from structures that the learned potential PET-MAD proposed. Each functional has its own relaxations. A ferroelectric cell's permittivity is that of one frozen domain. So a dopant or strain that makes it more polar can lower it here, and yet raise it at room temperature, by bringing the Curie point nearer. No such permittivity has a check against measurements. Of the checks against measurements that bear on such cells, r²SCAN+rVV10 passed 2 and missed 1, as the members' records say."], "members": [{"member": "Ba", "note": "Its own record lists a doubt.", "r²SCAN+rVV10": 36.4, "PBEsol": 33.0, "LDA": 35.5}, {"member": "Ca", "note": "Its own record lists a doubt.", "r²SCAN+rVV10": 39.7, "PBEsol": 35.8, "LDA": 36.3}, {"member": "Sr", "note": "Its own record lists a doubt.", "r²SCAN+rVV10": 47.6, "PBEsol": 44.9, "LDA": 48.1}], "agreement": {"margin": 0.5, "all methods": {"on_each_member's_sign": {"agree": 3, "disagree": 0}, "on_each_pair's_order": {"agree": 3, "disagree": 0}}, "PBEsol against r²SCAN+rVV10": {"on_each_member's_sign": {"agree": 3, "disagree": 0}, "on_each_pair's_order": {"agree": 3, "disagree": 0}, "mean_difference": -3.33, "mean_absolute_difference_as_percent_of_the_mean_size": 8.1, "mean_absolute_difference_in_changes_between_members_as_percent_of_their_mean_size": 10.7}, "LDA against r²SCAN+rVV10": {"on_each_member's_sign": {"agree": 3, "disagree": 0}, "on_each_pair's_order": {"agree": 3, "disagree": 0}, "mean_difference": -1.27, "mean_absolute_difference_as_percent_of_the_mean_size": 3.9, "mean_absolute_difference_in_changes_between_members_as_percent_of_their_mean_size": 34.8}}}, {"quantity": "1000 over the mean static permittivity", "methods_and_checks": ["DFT in VASP at 0 K, in small ordered cells, from structures that the learned potential PET-MAD proposed. Each functional has its own relaxations. A ferroelectric cell's permittivity is that of one frozen domain. So a dopant or strain that makes it more polar can lower it here, and yet raise it at room temperature, by bringing the Curie point nearer. No such permittivity has a check against measurements. Of the checks against measurements that bear on such cells, r²SCAN+rVV10 passed 2 and missed 1, as the members' records say."], "members": [{"member": "Ba", "note": "Its own record lists a doubt.", "r²SCAN+rVV10": 25.7, "PBEsol": 21.9, "LDA": 24.1}, {"member": "Ca", "note": "Its own record lists a doubt.", "r²SCAN+rVV10": 37.3, "PBEsol": 34.2, "LDA": 36.6}, {"member": "Sr", "note": "Its own record lists a doubt.", "r²SCAN+rVV10": 34.8, "PBEsol": 33.0, "LDA": 36.8}], "agreement": {"margin": 0.5, "all methods": {"on_each_member's_sign": {"agree": 3, "disagree": 0}, "on_each_pair's_order": {"agree": 2, "disagree": 0, "too_close_to_tell": 1}}, "PBEsol against r²SCAN+rVV10": {"on_each_member's_sign": {"agree": 3, "disagree": 0}, "on_each_pair's_order": {"agree": 3, "disagree": 0}, "mean_difference": -2.9, "mean_absolute_difference_as_percent_of_the_mean_size": 8.9, "mean_absolute_difference_in_changes_between_members_as_percent_of_their_mean_size": 17.2}, "LDA against r²SCAN+rVV10": {"on_each_member's_sign": {"agree": 3, "disagree": 0}, "on_each_pair's_order": {"agree": 2, "disagree": 0, "too_close_to_tell": 1}, "mean_difference": -0.1, "mean_absolute_difference_as_percent_of_the_mean_size": 4.4, "mean_absolute_difference_in_changes_between_members_as_percent_of_their_mean_size": 31.0}}}, {"quantity": "the permittivity between fields of ±1 MV/cm normal to the film", "methods_and_checks": ["DFT in VASP at 0 K, in small ordered cells, from structures that the learned potential PET-MAD proposed. Each functional has its own relaxations. For such cells it has no check against measurements."], "members": [{"member": "Ba", "note": "Its own record lists a doubt.", "r²SCAN+rVV10": 27.5, "PBEsol": 30.2, "LDA": 28.1}, {"member": "Ca", "note": "Its own record lists a doubt.", "r²SCAN+rVV10": 25.2, "PBEsol": 27.9, "LDA": 27.5}, {"member": "Sr", "note": "Its own record lists a doubt.", "r²SCAN+rVV10": 21.0, "PBEsol": 22.3, "LDA": 20.8}], "agreement": {"margin": 0.8, "all methods": {"on_each_member's_sign": {"agree": 3, "disagree": 0}, "on_each_pair's_order": {"agree": 2, "disagree": 0, "too_close_to_tell": 1}}, "PBEsol against r²SCAN+rVV10": {"on_each_member's_sign": {"agree": 3, "disagree": 0}, "on_each_pair's_order": {"agree": 3, "disagree": 0}, "mean_difference": 2.23, "mean_absolute_difference_as_percent_of_the_mean_size": 9.1, "mean_absolute_difference_in_changes_between_members_as_percent_of_their_mean_size": 21.5}, "LDA against r²SCAN+rVV10": {"on_each_member's_sign": {"agree": 3, "disagree": 0}, "on_each_pair's_order": {"agree": 2, "disagree": 0, "too_close_to_tell": 1}, "mean_difference": 0.9, "mean_absolute_difference_as_percent_of_the_mean_size": 4.2, "mean_absolute_difference_in_changes_between_members_as_percent_of_their_mean_size": 38.5}}}, {"quantity": "the gap, in eV", "methods_and_checks": ["DFT in VASP at 0 K, in small ordered cells, from structures that the learned potential PET-MAD proposed. Each functional has its own relaxations, but for the hybrids and any G₀W₀, which are on the r²SCAN+rVV10 structures. Of the checks against measurements that bear on such cells, HSE06 passed 1 and missed none, as the members' records say."], "members": [{"member": "Ba", "note": "Its own record lists a doubt.", "r²SCAN+rVV10": 3.72, "PBEsol": 3.2, "LDA": 3.22, "HSE06": 4.72, "dielectric-dependent hybrid": 5.1}, {"member": "Ca", "note": "Its own record lists a doubt.", "r²SCAN+rVV10": 4.61, "PBEsol": 4.06, "LDA": 4.07, "HSE06": 5.71, "dielectric-dependent hybrid": 6.22}, {"member": "Sr", "note": "Its own record lists a doubt.", "r²SCAN+rVV10": 4.3, "PBEsol": 3.75, "LDA": 3.79, "HSE06": 5.36, "dielectric-dependent hybrid": 5.88}], "agreement": {"margin": 0.02, "all methods": {"on_each_member's_sign": {"agree": 3, "disagree": 0}, "on_each_pair's_order": {"agree": 3, "disagree": 0}}, "PBEsol against r²SCAN+rVV10": {"on_each_member's_sign": {"agree": 3, "disagree": 0}, "on_each_pair's_order": {"agree": 3, "disagree": 0}, "mean_difference": -0.54, "mean_absolute_difference_as_percent_of_the_mean_size": 12.8, "mean_absolute_difference_in_changes_between_members_as_percent_of_their_mean_size": 3.4}, "LDA against r²SCAN+rVV10": {"on_each_member's_sign": {"agree": 3, "disagree": 0}, "on_each_pair's_order": {"agree": 3, "disagree": 0}, "mean_difference": -0.517, "mean_absolute_difference_as_percent_of_the_mean_size": 12.3, "mean_absolute_difference_in_changes_between_members_as_percent_of_their_mean_size": 4.5}, "HSE06 against r²SCAN+rVV10": {"on_each_member's_sign": {"agree": 3, "disagree": 0}, "on_each_pair's_order": {"agree": 3, "disagree": 0}, "mean_difference": 1.05, "mean_absolute_difference_as_percent_of_the_mean_size": 25.0, "mean_absolute_difference_in_changes_between_members_as_percent_of_their_mean_size": 11.2}, "dielectric-dependent hybrid against r²SCAN+rVV10": {"on_each_member's_sign": {"agree": 3, "disagree": 0}, "on_each_pair's_order": {"agree": 3, "disagree": 0}, "mean_difference": 1.52, "mean_absolute_difference_as_percent_of_the_mean_size": 36.2, "mean_absolute_difference_in_changes_between_members_as_percent_of_their_mean_size": 25.8}}}]}